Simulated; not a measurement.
{"material": "amorphous SiO₂/largely crystalline HfO₂ with an oxide layer of Pr, at 3.6×10¹⁴ cations/cm²", "family": "thinner and thicker dipole layers between amorphous silica and largely crystalline hafnia", "design": {"dopant": "Pr", "codopant": null, "share": 50, "cations": 4}, "added_cations_1e14_per_cm2": {"Pr": 3.63}, "method": "Learned potentials made this structure. NEP89 quenched the two films, and PET-MAD relaxed them, and then, with every mass set to 25 u, melted the middle of the stack at 5000 K, held it at 3200 K for 4.5 ps, cooled it to 1400 K in 9 ps and then to 100 K, and relaxed it. r²SCAN in our DFT code at 500 eV (PAW, Γ point, dipole correction) then relaxed it for up to 12 steps, towards 0.12 eV/Å. Atoms tagged 0 stayed where the potentials put them, and those tagged 2 moved as one body. The undoped stacks' and crystalline oxides' values were calculated beforehand in our DFT code, with the same PAW files. A threshold shift is the vacuum step of a blank, which is the same stack with a layer of HfO₂, less this stack's. The learned potential is poor for open 4f shells, so it melted La in place of Pr, and only the DFT relaxation tells the two apart. There Pr is trivalent, with its 4f electrons held in the core, so their levels are left out of the gap. The blank's layer has as many cations as this one. What HSE06 adds to the blank is taken from a blank with eight. No cell was tested for whether bonds still join the silica to the hafnia.", "check_against_measurements": "At this dose the method failed its check. With La, Al and Y, mean shifts from the blank were 0.165 V off, where predicting no shift gives 0.166, though the three came out in the measured order. From the stack with no layer, which wasn't the check's zero, they were 0.05 V off. The measured values were interpolated or scaled from other doses, and the other elements and quantities are unchecked at this one. No measured shift was compared for Pr.", "limits": "There is no silicon channel, gate metal or fixed charge, and the layer was put at the interface by hand. The potentials have no explicit long-range electrostatics. PET-MAD's energies favour large dipoles more than r²SCAN's do, so it probably exaggerates differences between layers. The slab's free faces can set its gap. The melt's height is fixed by an assumed volume for each oxide, which the added thickness mostly repeats.", "note": "This is one small glass. Its step scatters from glass to glass by 0.6 to 1.2 V, depending on the layer, so only the mean of many is a prediction. A state's shares are as our DFT code divides it among the atoms, and another division would give other shares.", "caution": "Some of these results are doubtful; see the notes after them.", "zero_of_the_shifts": "The blank only adds HfO₂ to HfO₂, which should shift nothing, yet its vacuum step lies 0.21 ± 0.05 V from that of the stack with no layer, for an unknown cause. So the zero of these shifts is unsure by about that much, and those from the blank were mostly more negative than the measured ones.", "threshold_shift_of_all_cells_V": {"mean": -0.309, "standard_error": 0.072, "cells": 127, "mean_from_the_stack_with_no_layer": -0.095}, "r2SCAN": {"vacuum_step_hafnia_less_silica_eV": -1.55, "slab_gap_eV": 4.056, "highest_filled_state_shares": {"O": 0.96, "Si": 0.0, "Hf": 0.04, "Pr": 0.0}, "lowest_empty_state_shares": {"O": 0.37, "Si": 0.01, "Hf": 0.6, "Pr": 0.02}, "threshold_shift_V": -0.316, "largest_force_left_eV_per_angstrom": 0.102, "dopants": {"Pr": {"effective_coordination_number": 5.31, "oxygen_bond_angstrom": 2.414, "share_of_its_oxygens_on_Si": 0.32, "share_of_its_oxygens_on_Hf": 0.79}}, "Si_O_Si_bridges": 42, "oxygens_on_one_Si": 12, "O_O_bonds": 0}, "structure_from_the_learned_potentials": {"cell_angstrom": [10.5, 10.5, 28.0], "elements": "O Si O O Si Si O O O O O Si O Si O Si O O Si O O O O Si Si O Si O Si O Si O O O Si Si O O Si O O O Si O Si O Si Si Si O O O Si Si O O O Si O O O O O O O Si O O O O O O O O O Hf Hf O O O O O O O O Hf O O O O O O O Hf O O O O O O Hf Hf O O O O Hf O Hf Hf O O O Hf Hf O O O O Hf O O O Hf O Hf O O O Hf Hf Hf O Hf O Hf O Hf Hf Hf Hf O O Hf O Pr O O Pr O Pr O Pr O", "tags": "1000001100100110001011011011110010101011100100010011000011100010000010102122111222221221122212122111122111111221111212211121222222222211112211111111111111", "positions_angstrom": [[8.332, 9.437, 9.675], [5.124, 1.172, 6.271], [5.323, 3.706, 8.609], [8.865, 1.651, 5.974], [7.66, 2.62, 6.493], [10.136, 1.412, 6.944], [9.534, 5.795, 12.603], [6.12, 9.915, 11.184], [8.237, 4.099, 6.24], [4.528, 6.225, 8.615], [1.224, 8.586, 13.193], [8.641, 9.618, 8.101], [7.549, 8.554, 5.249], [3.528, 0.868, 13.456], [2.926, 3.451, 12.344], [0.167, 6.698, 8.635], [8.772, 8.165, 7.399], [3.753, 8.69, 9.076], [2.884, 10.002, 9.491], [9.89, 0.076, 7.822], [9.65, 4.291, 10.224], [4.891, 1.302, 12.59], [0.75, 8.021, 7.839], [9.24, 9.989, 16.94], [1.224, 9.802, 12.124], [2.434, 0.303, 8.135], [7.167, 8.794, 10.633], [7.812, 8.137, 11.922], [2.196, 3.919, 10.988], [3.343, 4.426, 10.007], [5.025, 7.752, 8.659], [9.002, 6.321, 5.43], [6.097, 1.888, 10.357], [10.246, 2.674, 7.972], [9.475, 1.368, 12.014], [6.013, 2.256, 8.806], [10.162, 10.36, 12.193], [3.163, 4.462, 7.212], [10.266, 2.883, 9.632], [1.246, 5.127, 11.52], [7.97, 1.415, 12.631], [3.552, 1.296, 5.891], [1.809, 5.321, 6.909], [3.348, 2.014, 14.625], [9.44, 5.14, 6.459], [1.423, 5.681, 8.462], [2.34, 0.419, 6.525], [10.208, 5.533, 11.161], [8.935, 7.883, 5.79], [7.305, 10.165, 7.376], [3.85, 0.507, 10.331], [10.366, 2.434, 12.828], [4.047, 4.688, 8.604], [1.264, 8.144, 6.29], [5.156, 1.198, 7.909], [0.493, 4.634, 6.189], [6.237, 7.826, 9.721], [5.245, 0.726, 11.082], [9.478, 1.692, 10.403], [9.471, 5.82, 7.936], [0.996, 1.225, 6.119], [10.416, 8.448, 5.386], [10.462, 6.564, 16.778], [2.024, 6.709, 6.043], [6.22, 2.295, 5.781], [6.49, 9.203, 6.328], [7.465, 2.416, 8.097], [5.609, 8.139, 7.184], [10.262, 6.872, 10.192], [2.268, 9.375, 6.002], [1.321, 2.841, 10.14], [5.518, 10.246, 5.593], [4.442, 4.931, 22.701], [0.489, 8.441, 19.096], [6.926, 10.18, 20.933], [8.401, 3.181, 22.32], [7.043, 8.156, 16.8], [5.717, 8.335, 19.078], [3.725, 6.282, 13.933], [1.676, 3.177, 20.934], [4.444, 8.429, 22.698], [6.923, 3.182, 20.938], [9.649, 3.189, 20.733], [4.444, 1.43, 22.698], [2.722, 6.544, 17.248], [5.811, 4.931, 21.228], [4.402, 10.182, 20.741], [0.541, 1.358, 19.032], [7.994, 3.524, 14.874], [1.676, 6.677, 20.937], [2.002, 1.425, 22.748], [9.696, 1.432, 22.686], [7.812, 3.311, 17.924], [0.563, 4.928, 21.22], [8.772, 0.977, 17.458], [7.256, 8.432, 22.749], [2.001, 4.925, 22.75], [8.389, 9.517, 15.633], [3.052, 9.795, 16.784], [5.783, 1.392, 19.104], [6.847, 1.645, 17.375], [0.566, 8.426, 21.217], [4.398, 6.683, 20.742], [5.062, 2.744, 16.942], [3.313, 1.147, 18.256], [7.752, 6.511, 17.859], [4.11, 3.114, 18.685], [5.789, 10.178, 17.078], [4.226, 6.858, 18.534], [0.566, 1.427, 21.216], [7.257, 1.43, 22.748], [5.433, 3.935, 14.232], [8.648, 8.858, 17.99], [4.181, 0.835, 16.099], [1.317, 5.068, 17.121], [2.002, 8.428, 22.748], [2.232, 0.505, 12.615], [6.925, 6.68, 20.938], [1.679, 10.178, 20.931], [3.502, 4.364, 13.997], [3.11, 8.681, 18.997], [3.994, 10.109, 14.393], [9.695, 4.933, 22.694], [9.776, 2.92, 18.433], [9.696, 8.429, 22.689], [8.402, 6.679, 22.321], [4.396, 3.186, 20.743], [9.649, 6.681, 20.732], [7.254, 4.93, 22.751], [3.147, 3.176, 22.327], [8.402, 10.179, 22.318], [5.814, 1.43, 21.226], [9.652, 10.181, 20.732], [3.149, 10.176, 22.324], [0.339, 9.953, 16.781], [6.736, 2.427, 13.868], [1.88, 4.628, 15.191], [9.606, 6.963, 18.515], [3.148, 6.676, 22.327], [5.814, 8.431, 21.226], [4.587, 9.992, 18.719], [6.247, 1.293, 15.352], [5.113, 4.972, 18.849], [1.546, 10.052, 18.372], [2.465, 3.934, 18.278], [6.663, 5.01, 16.335], [0.002, 4.944, 18.94], [7.516, 7.008, 15.25], [9.062, 8.053, 13.668], [10.477, 3.471, 16.706], [10.192, 4.053, 14.261], [1.694, 9.582, 10.546], [2.863, 7.922, 15.09], [5.241, 7.151, 16.788]]}, "structure_after_r2SCAN": {"cell_angstrom": [10.5, 10.5, 28.0], "elements": "O Si O O Si Si O O O O O Si O Si O Si O O Si O O O O Si Si O Si O Si O Si O O O Si Si O O Si O O O Si O Si O Si Si Si O O O Si Si O O O Si O O O O O O O Si O O O O O O O O O Hf Hf O O O O O O O O Hf O O O O O O O Hf O O O O O O Hf Hf O O O O Hf O Hf Hf O O O Hf Hf O O O O Hf O O O Hf O Hf O O O Hf Hf Hf O Hf O Hf O Hf Hf Hf Hf O O Hf O Pr O O Pr O Pr O Pr O", "tags": "1000001100100110001011011011110010101011100100010011000011100010000010102122111222221221122212122111122111111221111212211121222222222211112211111111111111", "positions_angstrom": [[8.352, 9.409, 9.673], [5.124, 1.172, 6.271], [5.323, 3.706, 8.609], [8.865, 1.651, 5.974], [7.66, 2.62, 6.493], [10.136, 1.412, 6.944], [9.618, 5.621, 12.592], [6.123, 9.871, 11.104], [8.237, 4.099, 6.24], [4.528, 6.225, 8.615], [1.238, 8.456, 13.093], [8.641, 9.618, 8.101], [7.549, 8.554, 5.249], [3.556, 0.71, 13.399], [3.069, 3.262, 12.252], [0.167, 6.698, 8.635], [8.772, 8.165, 7.399], [3.753, 8.69, 9.076], [2.886, 9.993, 9.475], [9.89, 0.076, 7.822], [9.706, 4.204, 10.201], [4.918, 1.195, 12.555], [0.75, 8.021, 7.839], [9.77, 9.543, 16.732], [1.234, 9.725, 12.078], [2.434, 0.303, 8.135], [7.178, 8.742, 10.604], [7.777, 8.033, 11.872], [2.263, 3.794, 10.966], [3.347, 4.425, 9.997], [5.025, 7.752, 8.659], [9.002, 6.321, 5.43], [6.09, 1.877, 10.351], [10.246, 2.674, 7.972], [9.527, 1.256, 11.907], [6.013, 2.256, 8.806], [10.172, 10.243, 12.137], [3.163, 4.462, 7.212], [10.328, 2.809, 9.61], [1.309, 4.976, 11.547], [8.0, 1.309, 12.424], [3.552, 1.296, 5.891], [1.809, 5.321, 6.909], [3.559, 1.738, 14.666], [9.44, 5.14, 6.459], [1.423, 5.681, 8.462], [2.34, 0.419, 6.525], [10.292, 5.409, 11.141], [8.935, 7.883, 5.79], [7.305, 10.165, 7.376], [3.84, 0.499, 10.318], [10.409, 2.326, 12.71], [4.047, 4.688, 8.604], [1.264, 8.144, 6.29], [5.156, 1.198, 7.909], [0.493, 4.634, 6.189], [6.259, 7.785, 9.682], [5.256, 0.679, 11.034], [9.558, 1.574, 10.306], [9.471, 5.82, 7.936], [0.996, 1.225, 6.119], [10.416, 8.448, 5.386], [10.942, 6.153, 16.527], [2.024, 6.709, 6.043], [6.22, 2.295, 5.781], [6.49, 9.203, 6.328], [7.465, 2.416, 8.097], [5.609, 8.139, 7.184], [10.316, 6.787, 10.221], [2.268, 9.375, 6.002], [1.387, 2.745, 10.093], [5.518, 10.246, 5.593], [4.996, 4.452, 22.44], [1.034, 7.969, 18.85], [7.481, 9.7, 20.672], [8.956, 2.701, 22.059], [7.514, 7.709, 16.676], [6.256, 7.879, 18.819], [3.816, 6.171, 13.703], [2.231, 2.698, 20.673], [4.998, 7.95, 22.436], [7.478, 2.702, 20.676], [10.203, 2.709, 20.472], [4.999, 0.951, 22.437], [3.163, 6.14, 17.011], [6.366, 4.452, 20.966], [4.956, 9.703, 20.479], [1.087, 0.874, 18.78], [8.199, 3.031, 14.881], [2.231, 6.198, 20.675], [2.556, 0.946, 22.487], [10.251, 0.953, 22.425], [8.293, 2.809, 17.77], [1.117, 4.448, 20.958], [9.32, 0.54, 17.243], [7.81, 7.952, 22.488], [2.556, 4.445, 22.488], [8.839, 9.162, 15.459], [3.6, 9.277, 16.621], [6.338, 0.905, 18.825], [7.358, 1.169, 17.037], [1.12, 7.947, 20.956], [4.952, 6.203, 20.481], [5.631, 2.341, 16.724], [3.851, 0.707, 17.978], [8.266, 6.065, 17.734], [4.649, 2.648, 18.444], [6.341, 9.712, 16.834], [4.667, 6.407, 18.301], [1.121, 0.947, 20.955], [7.811, 0.95, 22.486], [5.65, 3.786, 14.184], [9.198, 8.409, 17.779], [4.578, 0.421, 15.872], [1.786, 4.637, 16.918], [2.556, 7.949, 22.487], [2.201, 0.438, 12.618], [7.48, 6.2, 20.677], [2.233, 9.698, 20.67], [3.749, 4.275, 13.815], [3.649, 8.214, 18.821], [4.014, 9.835, 14.166], [10.249, 4.453, 22.432], [10.238, 2.426, 18.201], [10.251, 7.949, 22.428], [8.957, 6.199, 22.06], [4.951, 2.706, 20.482], [10.204, 6.202, 20.471], [7.809, 4.45, 22.49], [3.702, 2.697, 22.066], [8.957, 9.699, 22.057], [6.368, 0.95, 20.965], [10.207, 9.701, 20.471], [3.703, 9.697, 22.063], [0.875, 9.451, 16.536], [6.833, 2.201, 13.752], [2.111, 4.337, 14.941], [10.118, 6.507, 18.292], [3.703, 6.197, 22.066], [6.369, 7.951, 20.965], [5.133, 9.529, 18.453], [6.492, 0.797, 15.037], [5.651, 4.507, 18.591], [2.072, 9.579, 18.172], [3.046, 3.511, 17.965], [7.024, 4.569, 16.36], [0.55, 4.496, 18.71], [8.001, 6.589, 15.133], [9.219, 7.826, 13.477], [10.892, 3.067, 16.496], [10.336, 3.879, 14.234], [1.7, 9.538, 10.509], [2.812, 7.736, 14.916], [5.754, 6.633, 16.643]]}, "notes_on_the_results": {"known_limit": "Where our DFT code holds a lanthanide's 4f shell in the core, it uses pslibrary's PAW files with an added f projector. That projector was set by agreement with VASP, so a repeat in VASP isn't wholly independent. "}, "run_times": ["melt and quench of 2 cells with the learned potential PET-MAD, 64 runs (154 atoms): 2,975 to 7,373 s each on 4 vCPUs (AMD EPYC, Intel Xeon).", "r²SCAN relaxation in our DFT code, 128 runs (154 atoms): 126 to 710 s each on 16 vCPUs (AMD EPYC, Intel Xeon).", "HSE06 single point in our DFT code, 4 runs (154 atoms): 412 to 942 s each on 16 vCPUs (AMD EPYC, Intel Xeon)."]}